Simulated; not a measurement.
{"property": "capture of carriers at a defect's level", "host": "α-Al₂O₃", "formula": "Al2O3", "space_group": "R-3c", "defect": "an interstitial W", "symbol": "W_i", "level": "(+3/+2)", "method": "Every value is calculated by DFT, and not measured, in our plane-wave PAW DFT code. Each is under its method's name: the screened hybrid HSE06; DD-r²SCAN, which is r²SCAN with a share of 1/ε∞ = 0.322 of unscreened exact exchange; the middle-range hybrid HISS; or plain r²SCAN, whose gap is too narrow. The cell has 190 sites, on r²SCAN's lattice, with one mean-value k-point and smooth cutoffs centred on 510 eV (HSE06 and HISS) and 540 eV (DD-r²SCAN and r²SCAN). Each charge's start came from a search of many sites, shapes and spins in r²SCAN and HSE06. HSE06 relaxed those starts. To find two states that a downhill path joins, one charge's structure is then given the other charge and relaxed. Each method relaxed both states at those spins, and followed each along the line through the minima, with closed shells kept unpolarised. Lower electronic states were searched for at both minima's structures, and not at the other points. The points take a looser SCF tolerance than the default, which moved a test's energy by under 0.2 meV. Where the carrier leaves its orbital on the defect, the difference of the two curves is extended as a straight line. Levels have Kumagai and Oba's correction (Phys. Rev. B 89, 195205), and count from that method's own band edges. The ions beyond the cell are added, as a second vibration that a point charge displaces, to the relaxation energies, Huang–Rhys factors, light, barriers and cross-sections. Cross-sections follow Alkauskas, Yan and Van de Walle (Phys. Rev. B 90, 075202), on each method's anharmonic curves. All take HSE06's electron–phonon coupling with the bands within 26 meV of the edge, uncorrected for the cell's charge, and a point charge's Sommerfeld factor at HSE06's harmonic mean mass. That analysis is by our own code. There is no spin–orbit coupling, dispersion term, vibrational entropy or narrowing of the gap by vibrations.", "lab_check": {"result": "This kind missed most of the marks that were set before it was compared with measurements. Only its levels passed. The figures are HSE06's, mostly for Si, Ge and GaN, and no gate oxide or silicon nitride was checked.", "levels": "Passed in HSE06 and DD-r²SCAN, and missed in the other two. 55 of 57 were found, and missed by 0.13 eV on average (10% of the gap), and by up to 0.67. DD-r²SCAN's missed by 0.13, HISS's by 0.18 and r²SCAN's by 0.28. Differences within a host missed by 0.14 eV, which is 90% of their mean size, though those over 0.2 eV had the right sign in 93% of pairs. The only three in oxides (Ga₂O₃ and ZnO) were all about 0.4 eV too shallow (34 to 71% of their depth). HSE06's gaps of GaN and AlN are 8% too narrow, and the other hybrids' 5 to 16% too wide. Oxides' gaps may be further off.", "relaxation_energies": "Missed. 20 were too large by 0.17 eV on average (53% of the measured mean), as an offset and not a factor, and the other hybrids' were larger still. In GaN about 0.07 eV of that comes from how the measured ones are defined. Changes within a host were good to 28%, and those over 0.1 eV had the right sign in 96% of pairs. Ten phonon energies were 37% too low, largely as they leave out the ions beyond the cell.", "light": "Missed. All 16 energies were too low, by 0.45 eV on average (17%; DD-r²SCAN's missed by 12% and HISS's by 11%) and by up to 1.3 in ZnO, though changes over 0.2 eV within a host all had the right sign. Ten widths in GaN were within 11% on average, but their order was unreliable.", "cross_sections": "Missed badly. 30 of 44 got a value. The 16 that release under three times their relaxation energy were off by a median factor of 10, and by up to 10⁵. The other 14 were off by a median factor of about 6,000, and by up to 10¹⁰ or more, nearly all too low, as were all 7 at attractive centres.", "barriers": "Missed. The cross-sections' own had a value for only 11, which missed by 0.02 eV on average, or as much as their size. Of the 16 classical barriers on the curves, 8 were under 0.1 eV, and the rest were 0.12 to 2.3 eV. So a high barrier or a small cross-section here doesn't show that the real capture is slow."}, "known_error": "A random sample, of 69 levels of 25 defects, was repeated in HSE06 in a cell about twice as large, at one k-point. In gaps over 2 eV the levels moved by 0.3% of the gap on average, the relaxation energies by 1.5% of their mean and the barriers by 5% of theirs. In narrower gaps those were 1.3%, 7% and 27%, the last mostly in a few cases. Cross-sections typically moved under twofold, but at worst by over 10⁵ (in Ge). By the later, fuller set of those repeats, about one in nine distances between the minima, and one in seven Huang–Rhys factors, moved by 10% or more. Searching 26 crossings in all coordinates changed their barriers by about 20% of their mean, and lowered 5 by over 0.1 eV. In a small cell, VASP's HSE06 repeated 172 sums of the two relaxation energies to 0.3% of their mean in the wider gaps, and to 0.5% in the narrower. In one more it ended in another electronic state, and was 55% higher. A barrier that rests on an extended curve is rough. Searching 47 defects again, with three times the random moves, found a state that was over 0.1 eV lower at 5 of their 154 stable charges (3%), all in oxides.", "definitions": "Q is the mass-weighted distance along the straight line from the higher charge's minimum (x = 0) to the lower's (x = 1). A charge's relaxation energy is its energy at the other's structure above its own minimum. Its phonon energy is from the cell's curvature along Q about that minimum, and its Huang–Rhys factor counts the phonons in its relaxation. A barrier on the curves is the least classical energy at which the two states meet, with the carrier at its band's edge. Tunnelling or a crossing off the line can make a real activation energy far lower, and a repulsive centre's field adds to it. Marcus's is (released − λ)²/4λ, for the mean relaxation energy λ, where the two are within twofold. A capture is inverted if it releases more than the final charge's relaxation energy. Light's energies are vertical ones, between the level and that band's edge. They're given where they lie in the gap and both charges keep the carrier on the defect, and don't show that it glows. A width is at half height, for a Gaussian. It takes one vibration along the line for all those in the cell, and so is narrower than they would give wherever soft and stiff ones both take part. A cross-section is for direct capture by many phonons alone, into one final structure, and is the coefficient over √(3kT/m), with the density-of-states mass. It leaves out capture through excited or hydrogen-like states, other vibrations, Auger capture and light, so a real one can be far larger. The carrier is taken to be in its band, though many oxides trap holes by themselves. A host's atom between the sites, with an empty site beside it, has sometimes just swung aside by about 1 Å, with its bonds whole. A small v is a vacancy.", "notes_with_values_in_HSE06_unless_they_name_another_method": ["Some of these results are doubtful; see the notes after them."], "band_gap_eV": {"HSE06": 8.11, "DD-r²SCAN": 10.15, "HISS": 9.45, "r²SCAN": 7.15}, "level_above_valence_band_eV": {"HSE06": 3.15, "DD-r²SCAN": 4.1, "HISS": 3.8, "r²SCAN": 2.36}, "distance_between_the_minima_u½Å": {"HSE06": 0.97, "DD-r²SCAN": 0.99, "HISS": 0.99, "r²SCAN": 0.95}, "longest_move_of_an_atom_Å": {"HSE06": 0.09, "DD-r²SCAN": 0.1, "HISS": 0.1, "r²SCAN": 0.09}, "part_of_each_relaxation_energy_from_ions_beyond_the_cell_eV": 0.39, "states": [{"charge": 3, "net_spin_μB": 1, "structure_in_HSE06": "One W lies between the sites, with 6 O at 2.01 to 2.05 Å and 2 Al at 2.34 Å.", "relaxation_energy_eV": {"HSE06": 1.12, "DD-r²SCAN": 1.18, "HISS": 1.18, "r²SCAN": 1.09}, "phonon_energy_meV": {"HSE06": 81, "DD-r²SCAN": 82, "HISS": 83, "r²SCAN": 81}, "Huang_Rhys_factor": {"HSE06": 13.0, "DD-r²SCAN": 13.0, "HISS": 13.0, "r²SCAN": 12.0}}, {"charge": 2, "net_spin_μB": 2, "structure_in_HSE06": "One W lies between the sites, with 6 O at 2.08 Å and 2 Al at 2.31 Å.", "relaxation_energy_eV": {"HSE06": 1.14, "DD-r²SCAN": 1.2, "HISS": 1.2, "r²SCAN": 1.12}, "phonon_energy_meV": {"HSE06": 82, "DD-r²SCAN": 83, "HISS": 83, "r²SCAN": 81}, "Huang_Rhys_factor": {"HSE06": 13.0, "DD-r²SCAN": 13.0, "HISS": 13.0, "r²SCAN": 12.0}}], "electron_capture": {"reaction": "W_i(+3) + e⁻ → W_i(+2)", "centre": "attractive", "energy_released_eV": {"HSE06": 4.97, "DD-r²SCAN": 6.04, "HISS": 5.65, "r²SCAN": 4.79}, "barrier_on_the_curves_eV": {"HSE06": "over 2.5", "DD-r²SCAN": "over 2.5", "HISS": "over 2.5", "r²SCAN": "over 2.5"}, "Marcus's_barrier_eV": {"HSE06": "over 2.5", "DD-r²SCAN": "over 2.5", "HISS": "over 2.5", "r²SCAN": "over 2.5"}, "emitted_light_eV": {"HSE06": 3.83, "DD-r²SCAN": 4.84, "HISS": 4.45, "r²SCAN": 3.68}, "its_width_at_0_K_eV": {"HSE06": 0.76, "DD-r²SCAN": 0.78, "HISS": 0.78, "r²SCAN": 0.75}, "absorbed_light_that_frees_the_carrier_eV": {"HSE06": 6.09, "DD-r²SCAN": 7.23, "HISS": 6.83, "r²SCAN": 5.88}, "doubts_on_the_cross_section": "In HSE06 the capture releases over three times its relaxation energy, where one vibration gives far too little, and other routes usually take over. An attractive centre often captures much faster through its hydrogen-like states.", "direct_multiphonon_cross_section_at_300_K_cm²": {"HSE06": "under 1e-24", "DD-r²SCAN": "under 1e-24", "HISS": "under 1e-24", "r²SCAN": "under 1e-24"}, "in_HSE06": {"coupling_eV_per_u½Å": 0.067, "coupling_taken_at": "W_i(+2)", "Sommerfeld_factor_at_300_K": 30.0}}, "hole_capture": {"reaction": "W_i(+2) + h⁺ → W_i(+3)", "centre": "repulsive", "energy_released_eV": {"HSE06": 3.15, "DD-r²SCAN": 4.1, "HISS": 3.8, "r²SCAN": 2.36}, "barrier_rests_on_an_extended_curve_in": "HSE06, DD-r²SCAN, HISS and r²SCAN", "Marcus's_barrier_eV": {"HSE06": 0.9, "DD-r²SCAN": 1.77, "HISS": 1.42, "r²SCAN": 0.36}, "emitted_light_eV": {"HSE06": 2.03, "DD-r²SCAN": 2.92, "HISS": 2.61, "r²SCAN": 1.27}, "its_width_at_0_K_eV": {"HSE06": 0.74, "DD-r²SCAN": 0.77, "HISS": 0.77, "r²SCAN": 0.73}, "absorbed_light_that_frees_the_carrier_eV": {"HSE06": 4.29, "DD-r²SCAN": 5.31, "HISS": 5.0, "r²SCAN": 3.47}, "doubts_on_the_cross_section": "The coupling along the line is very weak, as it is where symmetry forbids it, so other vibrations, or a band just past the edge, may carry the capture. A point charge overstates the repulsion of so heavy or weakly screened a carrier.", "direct_multiphonon_cross_section_at_300_K_cm²": {"HSE06": "under 1e-24", "DD-r²SCAN": "under 1e-24", "HISS": "under 1e-24", "r²SCAN": "under 1e-24"}, "in_HSE06": {"coupling_eV_per_u½Å": 0.0, "coupling_taken_at": "W_i(+3)", "Sommerfeld_factor_at_300_K": 5.9e-06}}, "agreement_between_methods": {"the_level_lies": {"in the gap's lower half": "HSE06, DD-r²SCAN, HISS and r²SCAN"}, "the_lower_barrier_on_the_curves_is": {"the hole's": "HSE06, DD-r²SCAN, HISS and r²SCAN"}, "the_electron's_capture_is": {"inverted": "HSE06, DD-r²SCAN, HISS and r²SCAN"}, "the_hole's_capture_is": {"inverted": "HSE06, DD-r²SCAN, HISS and r²SCAN"}, "range_of_λ_among_the_hybrids_as_percent_of_its_mean": 5}, "atoms_in_HSE06": {"orbital_that_takes_the_carrier": "By Löwdin's projections at x = 0.5 and one k-point, which can make like atoms differ, it has 78% on W1 (mostly d), and 0% on the half of the atoms that is furthest from the defect.", "bonds_and_near_distances_that_change_most_Å_from_+3_to_+2": ["O2–Al6 2.097 → 2.003", "O1–Al5 2.097 → 2.003", "O2–Al4 2.075 → 2.003", "O1–Al3 2.075 → 2.004", "O1–W1 2.011 → 2.082", "O2–W1 2.011 → 2.082"], "columns": "atom | place at x = 0, in Å from the defect's middle | move to x = 1, in Å | moments at x = 0 and 1, in μB | Bader charges likewise", "nearest_atoms": ["W1 | 0.00 0.00 0.00 | 0.00 0.00 0.00 | 0.71 1.42 | 1.68 1.16", "O1 | 1.71 0.03 1.06 | 0.08 0.05 0.01 | 0.02 0.06 | -1.58 -1.63", "O2 | -1.71 -0.03 -1.06 | -0.08 -0.05 -0.01 | 0.02 0.06 | -1.58 -1.63", "O3 | -0.79 -1.53 1.06 | -0.04 -0.06 0.02 | 0.03 0.06 | -1.59 -1.63", "O4 | 0.79 1.53 -1.06 | 0.04 0.06 -0.02 | 0.03 0.06 | -1.59 -1.63", "O5 | -0.93 1.49 1.06 | -0.03 0.02 0.01 | 0.05 0.06 | -1.60 -1.63", "O6 | 0.93 -1.49 -1.06 | 0.03 -0.02 -0.01 | 0.05 0.06 | -1.60 -1.63", "Al1 | 0.00 -0.01 -2.34 | 0.00 0.01 0.03 | 0.01 0.03 | 2.54 2.53", "Al2 | 0.00 0.01 2.34 | 0.00 -0.01 -0.03 | 0.01 0.03 | 2.54 2.53", "Al3 | 2.53 1.41 -0.24 | -0.02 -0.01 0.00 | 0.01 0.02 | 2.59 2.59", "Al4 | -2.53 -1.41 0.24 | 0.02 0.01 0.00 | 0.01 0.02 | 2.59 2.59", "Al5 | 2.43 1.42 2.45 | -0.01 -0.01 -0.03 | 0.00 0.01 | 2.59 2.59", "Al6 | -2.44 -1.42 -2.45 | 0.01 0.01 0.03 | 0.00 0.01 | 2.59 2.59"]}, "curves_in_HSE06": {"columns": "x | Q in u½Å | the cell's energy in eV above its own minimum, of W_i(+3) | of W_i(+2). Brackets mark a point that the curve leaves out, as one charge's electrons are changing their state there or before it, and a dash one that wasn't obtained.", "points": ["-1.85 | -1.79 | 2.604 | 6.062", "-1.36 | -1.32 | 1.404 | 4.173", "-0.90 | -0.87 | 0.603 | 2.688", "-0.44 | -0.42 | 0.142 | 1.540", "0.00 | 0.00 | 0.000 | 0.745", "0.25 | 0.24 | 0.046 | 0.419", "0.50 | 0.48 | 0.183 | 0.186", "0.75 | 0.72 | 0.410 | 0.046", "1.00 | 0.97 | 0.726 | 0.000", "1.43 | 1.38 | 1.483 | 0.140", "1.90 | 1.83 | (2.504) | 0.600", "2.37 | 2.29 | – | 1.400", "2.87 | 2.77 | – | 2.601"]}, "host_crystal": {"primitive_cell_Å": ["-4.7596 0.0000 0.0000", "2.3798 -4.1219 0.0000", "-2.3798 1.3740 4.3321"], "supercell_matrix": [[-2, -3, -1], [0, 2, -1], [3, 0, -1]], "nearest_image_Å": 12.7, "means_over_directions_in_r²SCAN": {"optical_permittivity": 3.1, "static_permittivity": 10.1, "mean_longitudinal_optical_phonon_meV": 108}, "masses_of_one_band_and_valley_in_HSE06": {"electron": {"density_of_states": 0.38, "harmonic_mean": 0.38}, "hole": {"density_of_states": 2.1, "harmonic_mean": 0.9}}}, "notes_on_the_results": {"notes_with_values_in_HSE06_unless_they_name_another_method": ["This W_i(+3) lies 0.33 eV above the lowest that was found at that charge, which is no longer the defect as it's named. The level between the two charges' lowest states is at 3.47 eV from the valence band's edge.", "W_i(+3) is never the lowest charge among the forms that keep its name (a negative U), by at least 0.15 eV: +4 and +2 are equal at 3.30 eV from the valence band's edge.", "The search for starts, in HSE06 or r²SCAN, met a state well under its own lowest W_i(+3), at this charge or another, in which the host had rearranged further or another defect had formed. That state wasn't taken as a start."]}, "run_times": ["HSE06 relaxation and search for lower electronic states in our DFT code, 3 runs (191 atoms): 22 to 61 s each on one H100.", "HSE06 in our DFT code: both charges' relaxations, the points of both curves, and the searches for lower electronic states (191 atoms): 243 s on one H100.", "HSE06 relaxation of the perfect supercell, and band edges in the primitive cell, in our DFT code (190 atoms): 22 s on one H200.", "HSE06 electron–phonon couplings with the band edges in our DFT code (191 atoms): 141 s on one H100.", "DD-r²SCAN in our DFT code: both charges' relaxations, the points of both curves, and the searches for lower electronic states (191 atoms): 382 s on one H100.", "DD-r²SCAN relaxation of the perfect supercell, and band edges in the primitive cell, in our DFT code (190 atoms): 14 s on one H200.", "HISS in our DFT code: both charges' relaxations, the points of both curves, and the searches for lower electronic states (191 atoms): 309 s on one H100.", "HISS relaxation of the perfect supercell, and band edges in the primitive cell, in our DFT code (190 atoms): 28 s on one H200.", "r²SCAN in our DFT code: both charges' relaxations, the points of both curves, and the searches for lower electronic states (191 atoms): 1,042 s on 32 vCPUs (AMD EPYC 9755).", "r²SCAN relaxation of the perfect supercell, and band edges in the primitive cell, in our DFT code (190 atoms): 12 s on 32 vCPUs (AMD EPYC)."]}